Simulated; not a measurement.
{"formula": "V2GeC", "space_group": "P6_3/mmc", "property": "a first look at the phonon spectrum and its stability", "method": {"name": "harmonic phonons in a learned potential, starting from the crystal as relaxed in r²SCAN", "program": "the learned potential PET-OMAD", "settings": {"potential": "PET-OMAD"}, "run_in": "PET-OMAD", "by_quantity": ["standard entropy: PET-OMAD, harmonic, on a structure that the potential relaxed and DFT didn't, at 298 K", "heat capacity: PET-OMAD, harmonic, at constant volume, on a structure that the potential relaxed and DFT didn't, at 298 K", "highest phonon at Γ without LO–TO splitting: PET-OMAD, harmonic, on a structure that the potential relaxed and DFT didn't"], "in_general": "The potential, and not DFT, relaxes the crystal. Force constants come from moving each atom in a supercell. A potential has no electric fields or spins, so the LO–TO splitting is missing. In PET-MAD, 14 of 217 non-magnetic crystals known at room temperature have imaginary modes, and nine in ten of the stable ones' entropies lie within 8% of measured ones (CRC Handbook; Robie and Hemingway, 1995). The potential gives the forces, and no DFT is run. Our own scripts relax the crystal, and find the force constants and frequencies at the calculated wavevectors. phonopy interpolates, and the scripts sum over its modes."}, "notes": ["Dispersion: every mode's frequency in cm⁻¹ along three lines from Γ, in the reciprocal axes of the conventional cell, up to the wave that doubles the primitive cell. A point with * is interpolated."], "values": {"has_no_imaginary_phonon_by_a_learned_potential": true, "lowest_optical_phonon_at_Γ_(negative_if_imaginary)_by_a_learned_potential_in_cm⁻¹": 111, "highest_phonon_at_Γ_without_the_LO_shift_by_a_learned_potential_in_cm⁻¹": 698, "lowest_phonon_among_the_waves_that_double_the_cell_(negative_if_imaginary)_by_a_learned_potential_in_cm⁻¹": 63, "most_imaginary_phonon_(negative_or_0_if_there_is_none)_by_a_learned_potential_in_cm⁻¹": 0, "top_of_the_phonon_spectrum_by_a_learned_potential_in_cm⁻¹": 700, "mean_phonon_frequency_by_a_learned_potential_in_cm⁻¹": 340, "ratio_of_the_lowest_phonon_gap's_upper_edge_to_its_lower_(1_if_there_is_no_gap)_by_a_learned_potential": 1.04, "zero-point_energy_by_a_learned_potential_in_meV_per_atom": 63.2, "vibrational_entropy_at_298_K_by_a_learned_potential_in_J/(K·mol_of_atoms)": 20.1, "harmonic_heat_capacity_at_298_K_by_a_learned_potential_in_J/(K·mol_of_atoms)": 19.6}, "structure": {"cell": {"a": 3.001, "c": 12.031}, "sites": [["V", "4f", "1/3", "2/3", 0.5888], ["Ge", "2c", "1/3", "2/3", 0.25], ["C", "2a", 0, 0, 0]], "relaxed_in": "r²SCAN", "starting_structure": "a calculated one from the Materials Project"}, "notes_on_the_results": {"notes": ["Harmonic phonons in the learned potential PET-OMAD, which learned PBEsol, from moving each atom in a supercell at least 11 Å across. The potential itself relaxed the crystal, to 11.52 Å³ per atom, and every value here is for that structure, which DFT didn't relax.", "Stability: no mode is imaginary at the wavevectors that were calculated, and the interpolation finds none between them, though it can miss a weak instability to a uniform strain.", "At Γ the optical modes are at 111 (×2), 118 (×2), 153, 154 (×2), 185, 265 (×2), 266 (×2), 270, 345, 364, 653, 657, 695 (×2) and 698 (×2) cm⁻¹. The whole spectrum's top is 700 cm⁻¹.", "On the zone's boundary, where a wave doubles the cell, the lowest mode at each point is 63 cm⁻¹ at A, 130 cm⁻¹ at M and 130 cm⁻¹ at L. The softest has 50% of its kinetic energy on V and 44% on Ge, and moves the atoms mostly perpendicular to c. Ge moves furthest.", "Branches, with each element's share of their kinetic energy: 16 from 0 to 311 cm⁻¹ (60% V, 37% Ge); 2 from 325 to 364 cm⁻¹ (96% V); 2 from 616 to 657 cm⁻¹ (91% C); 4 from 682 to 700 cm⁻¹ (93% C). The widest gap between them spans 252 cm⁻¹. The lowest gap runs from 311 to 325 cm⁻¹, and the frequency of its upper edge is 1.04 times that of its lower edge.", "The mean frequency is 340 cm⁻¹. By element it is 276 for V, 168 for Ge and 639 for C. At 298 K the root-mean-square displacement along one axis, averaged over all directions, is 0.057 Å for V, 0.071 Å for Ge and 0.062 Å for C.", "The zero-point energy is 63.2 meV per atom, and the vibrational free energy, with it, is 36 meV per atom at 298 K, −53 at 600 K and −226 at 1000 K. At 298 K the entropy is 20.1 and the heat capacity at constant volume 19.6 J/(K·mol of atoms), which is 78% of 3R. These leave out anharmonicity, thermal expansion and any part of the electrons or spins.", "Along (ζ, 0, 0), ζ = 0: 0 (×3), 111 (×2), 118 (×2), 153, 154 (×2), 185, 265 (×2), 266 (×2), 270, 345, 364, 653, 657, 695 (×2), 698 (×2); ζ = 1/8*: 58, 76, 91, 103, 112, 132, 140, 160, 171, 178, 212, 245, 266, 269, 273, 290, 341, 359, 650, 654, 693, 694, 696, 696; ζ = 1/4: 97, 102, 118, 144, 153, 164, 185, 185, 214, 226, 226, 259, 270, 274, 288, 305, 337, 348, 642, 643, 689, 691, 694, 695; ζ = 3/8*: 123, 126, 137, 167, 184, 197, 224, 229, 233, 245, 266, 270, 274, 283, 302, 311, 337, 338, 628, 629, 684, 686, 697, 698; ζ = 1/2: 130, 131, 160, 169, 191, 206, 253, 257, 258, 259, 263, 269, 270, 274, 309, 310, 336, 338, 621, 621, 682, 684, 700 (×2).", "Along (ζ, ζ, 0), ζ = 0: as above; ζ = 1/6*: 96, 119, 120, 159, 163, 173, 199, 203, 222, 223, 241, 268, 274, 281, 290, 307, 335, 343, 639, 639, 690, 691, 693, 694; ζ = 1/4: 124, 135, 159, 165, 197, 200, 238, 241, 246, 251, 265, 279, 293, 295, 298, 307, 330, 330, 622, 625, 690, 691, 695, 696; ζ = 1/3*: 147 (×2), 159, 161, 204 (×2), 252, 253, 261 (×2), 274 (×2), 298 (×2), 304 (×2), 325, 325, 616, 620, 695 (×2), 695 (×2); ζ = 1/2: 130, 131, 160, 169, 191, 206, 253, 257, 258, 259, 263, 269, 270, 274, 309, 310, 336, 338, 621, 621, 682, 684, 700 (×2).", "Along (0, 0, ζ), ζ = 0: as above; ζ = 1/8*: 16 (×2), 22, 103 (×2), 125 (×2), 144, 153 (×2), 193, 265 (×2), 266 (×2), 268, 346, 364, 653, 657, 695 (×2), 697 (×2); ζ = 1/4*: 33 (×2), 44, 91 (×2), 126, 133 (×2), 152 (×2), 208, 261, 265 (×2), 266 (×2), 349, 362, 653, 656, 695 (×2), 697 (×2); ζ = 3/8*: 48 (×2), 65, 78 (×2), 107, 139 (×2), 149 (×2), 224, 251, 265 (×2), 266 (×2), 353, 360, 654, 655, 695 (×2), 697 (×2); ζ = 1/2: 63 (×4), 86 (×2), 145 (×4), 238 (×2), 266 (×4), 357 (×2), 655 (×2), 696 (×4)."]}, "run_times": {"this_calculation": ["The learned potential PET-OMAD, relaxation, and finite-displacement phonons in a supercell (256 atoms, 48 displacements): 32 s on 4 vCPUs (Intel Xeon).", "phonopy, phonon spectrum and thermal properties from given force constants (8 atoms): 2 s on 4 vCPUs (Intel Xeon).", "phonopy, phonon dispersion from given force constants (8 atoms): 1 s on 4 vCPUs (Intel Xeon).", "Together these used 2.3 vCPU-minutes."]}}